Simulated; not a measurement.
{"formula": "CsRbMoO4", "space_group": "P2_1/m", "property": "band gap", "method": {"name": "HSE06, without phonons or spin–orbit coupling, but for the values that name the coupling", "program": "dft"}, "notes": ["Coordinates of k are in the reciprocal axes of the conventional cell."], "values": {"band_gap_eV": 6.12, "gap_type": "indirect, but nearly direct", "valence_top_at": "zone-boundary point k = (0.5, 0, −0.5)", "conduction_bottom_at": "zone-boundary point k = (0.5, 0, 0)", "least_direct_gap_eV": 6.13, "least_direct_gap_at": "zone-boundary point k = (0.5, 0, 0)", "band_gap_with_spin_orbit_eV": 6.12}, "structure": {"cell": {"a": 5.749, "b": 6.367, "c": 8.507, "beta": 104.69}, "sites": [["Cs", "2e", 0.1525, 0.25, 0.1163], ["Rb", "2e", 0.7919, 0.25, 0.4697], ["Mo", "2e", 0.4068, 0.25, 0.7392], ["O", "2e", 0.3105, 0.25, 0.5219], ["O", "2e", 0.725, 0.25, 0.7944], ["O", "4f", 0.2925, 0.0216, 0.8102]], "relaxed_in": "r²SCAN", "starting_structure": "a calculated one from the Alexandria database"}, "ground_state": {"method": "r²SCAN", "program": "dft", "energy_above_hull_meV_per_atom": 26, "band_gap_eV": 5.03, "magnetic_order": "none"}, "notes_on_the_results": {"notes": ["Spin–orbit coupling doesn't change the gap in r²SCAN on this structure, and so is taken not to change HSE06's."], "on_the_method": {"known_error": "In our tests on 35 oxides of early transition metals to which it gave over 4 eV, HSE06's gap was always wider than the measured one, mostly an edge of absorption, by 1.0 eV on average."}}, "run_times": {"this_property": ["HSE06 single point with band energies (14 atoms, 24 k-points, bands at 7 k-points): 30 s on 16 vCPUs (Intel Xeon).", "r²SCAN+SOC single point with band energies (14 atoms, 30 k-points, with a search for the band edges over many further k-points): 15 s on 16 vCPUs (Intel Xeon).", "Together these used 12 vCPU-minutes.", "Of these, the runs added for a study of the band edges with spin–orbit coupling (methods run: r²SCAN+SOC) used 4.0 vCPU-minutes.", "A calculation may also rest on runs that weren't added for it."]}}